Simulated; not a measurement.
{"formula": "Ag2HgSnSe3S", "space_group": "Cm", "property": "dielectric response", "method": {"name": "r²SCAN perturbation theory for the field, and r²SCAN+rVV10 finite displacements for the vibrations, at 0 K", "program": "dft", "known_error": "In our tests against measurements, in r²SCAN, electronic permittivities were typically 5% off (81 crystals)."}, "notes": ["The remaining notes are on the crystal's structure and ground state.", "The ground state's two gaps alone don't show whether spin–orbit coupling has inverted the bands.", "r²SCAN+rVV10 puts Cu's and Ag's filled d levels too high, so such a compound's gap is typically 0.6 to 1.1 eV too narrow, and can close."], "caution": "Some of these results are doubtful; see the notes after them.", "values": {"static_permittivity": null, "electronic_permittivity": null, "ionic_permittivity": null, "refractive_index": null, "principal_refractive_indices": null, "birefringence": null, "reflectance_below_the_gap": null, "electronic_polarisability_Å3_per_formula_unit": null, "static_permittivity_tensor": null, "electronic_permittivity_tensor": null, "born_charges_e": null, "infrared_active_frequencies_cm-1": null, "permittivity_that_each_adds": null, "other_optical_frequencies_cm-1": null, "highest_polar_longitudinal_frequency_cm-1": null}, "structure": {"cell": {"a": 8.327, "b": 8.425, "c": 7.347, "beta": 124.24}, "sites": [["Ag", "4b", 0, 0.2289, 0], ["Hg", "2a", 0.5323, 0, 0.483], ["Sn", "2a", 1.0214, 0, 0.4844], ["Se", "2a", 0.6492, 0, 0.2161], ["Se", "4b", 0.1242, 0.242, 0.7357], ["S", "2a", 0.1463, 0, 0.2558]], "relaxed_in": "r²SCAN+rVV10", "starting_structure": "a calculated one from the Open Quantum Materials Database"}, "ground_state": {"method": "r²SCAN+rVV10", "program": "dft", "energy_above_hull_meV_per_atom": 24, "magnetic_order": "none"}, "notes_on_the_results": {"notes": ["The numbers that follow are only as calculated, and are too unsure to count as results. In r²SCAN+rVV10 the least direct gap is only 0.12 eV, which is too small for us to rely on the response to a field. The response to a field didn't converge with the k-points. The DFT code puts the error of ε∞ at 6.8.", "Electronic permittivity ε∞, with the ions held: 12.40 along b, and from 10.34 to 11.14 in the plane of a and c, with a mean of 11.29. Well below the gap and above the vibrations, the mean gives a refractive index of 3.361, and the birefringence is 0.306.", "Born charges in e, as means over directions: Ag +1.29, Hg +2.86 (principal values +2.22, +3.09 and +3.25), Sn +3.06 (principal values +2.59, +3.28 and +3.32), Se1 −2.02 (principal values −2.89, −1.90 and −1.25), Se2 −2.04 (principal values −3.17, −1.76 and −1.20), S −2.40 (principal values −3.59, −1.97 and −1.63).", "Static permittivity, with the ions free and the cell held: 21.9 along b, and from 13.7 to 17.8 in the plane of a and c, with a mean of 17.8. Of the 6.52 that the ions add to the mean permittivity, 0.89 comes from the vibration at 12 cm⁻¹ (kinetic energy 48% Ag, 33% Hg and 17% Se), 0.64 from that at 31 cm⁻¹ (71% Ag and 16% Se) and 0.63 from that at 20 cm⁻¹ (44% Hg, 35% Ag and 16% Se). The polar vibrations' mean frequency, weighted by what each adds and taken over inverse squares, is 27 cm⁻¹.", "Optical vibrations at Γ, without the longitudinal shift, run from 12 to 323 cm⁻¹, and number 21. The lowest optical vibration's kinetic energy is 48% Ag, 33% Hg and 17% Se, and the highest one's 81% S and 18% Sn. With the field that a long polar wave brings, the highest frequency in any direction is 337 cm⁻¹.", "The lowest frequency is too near zero to tell whether the crystal would distort, since for such a vibration a real one under 20 cm⁻¹ can't be told from an imaginary one.", "Spin–orbit coupling may invert the bands, and these values, which leave it out, could then be far off."]}, "run_times": {"this_property": ["r²SCAN+rVV10 finite-difference Γ-point phonons with their ground state, 2 runs (8 atoms): 4.5 min (180 k-points) and 11 min (800 k-points) on 16 vCPUs (AMD EPYC).", "r²SCAN DFPT permittivity and Born charges with their ground state, 2 runs (8 atoms): 3.8 min (180 k-points, 432-point k-mesh for the field's response in a reduced basis) and 11 min (800 k-points, 2,352-point k-mesh for the field's response in a reduced basis) on 16 vCPUs (AMD EPYC).", "Together these used 8.3 vCPU-hours."]}}